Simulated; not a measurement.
{"formula": "Pb5Zr3Ti2O15", "space_group": "R3m", "property": "band gap", "method": {"name": "HSE06, without phonons or spin–orbit coupling, but for the values that name the coupling", "program": "dft", "known_error": "In our tests on 25 oxides of early transition metals to which it gave 2 to 4 eV, HSE06 missed the measured gap, mostly an edge of absorption, by 0.4 eV on average, and was usually too wide."}, "notes": ["The change that spin–orbit coupling makes to the gap is from HSE06 made self-consistent with it.", "Coordinates of k are in the reciprocal axes of the conventional cell."], "structure": {"cell": {"a": 5.77, "c": 35.955}, "sites": [["Pb", "3a", 0, 0, 0], ["Pb", "3a", 0, 0, 0.1932], ["Pb", "3a", 0, 0, 0.3977], ["Pb", "3a", 0, 0, 0.5971], ["Pb", "3a", 0, 0, 0.7919], ["Zr", "3a", 0, 0, 0.2868], ["Zr", "3a", 0, 0, 0.6895], ["Zr", "3a", 0, 0, 0.8849], ["Ti", "3a", 0, 0, 0.0899], ["Ti", "3a", 0, 0, 0.487], ["O", "9b", 0.1657, 0.8343, 0.511], ["O", "9b", 0.1689, 0.8311, 0.1141], ["O", "9b", 0.1742, 0.8258, 0.9124], ["O", "9b", 0.1749, 0.8251, 0.315], ["O", "9b", 0.177, 0.823, 0.7174]], "relaxed_in": "r²SCAN", "starting_structure": "a calculated one from the Materials Project"}, "values": {"band_gap_eV": 3.88, "gap_type": "direct", "valence_top_at": "zone-boundary point k = (0.5, 0, 0.5)", "conduction_bottom_at": "zone-boundary point k = (0.5, 0, 0.5)", "least_direct_gap_eV": 3.88, "band_gap_with_spin_orbit_eV": 3.67, "least_direct_gap_with_spin_orbit_eV": 3.67}, "ground_state": {"method": "r²SCAN", "program": "dft", "energy_above_hull_meV_per_atom": 38, "band_gap_eV": 3.08, "band_gap_with_spin_orbit_eV": 2.96, "magnetic_order": "none"}, "notes_on_the_results": {"notes": ["The remaining notes are on the crystal's structure and ground state.", "Another structure of this formula, one from the Materials Project in space group Cm, lies 7 meV per atom below the crystal."]}, "run_times": {"this_property": ["HSE06 single point with band energies, 2 runs (25 atoms): 39 s (16 k-points, bands at 2 k-points) and 67 s (25 k-points, bands at 5 k-points) on 16 vCPUs (AMD EPYC).", "HSE06+SOC single point with band energies (25 atoms, 16 k-points, bands at 2 k-points): 4.3 min on 32 vCPUs (AMD EPYC).", "Together these used 2.8 vCPU-hours."]}}